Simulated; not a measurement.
{"formula": "LiPO3", "space_group": "P2_1/c", "property": "orbital make-up of the electronic states", "method": {"name": "r²SCAN, with Löwdin's projections of the states", "program": "our DFT code", "known_error": "In our tests on 61 crystals, our DFT code and VASP agreed within 0.05 eV on a centre and 1 point on a share nine times in ten, but another choice of orbitals often changes a share by 10 to 60% of itself, and typically moves a centre by 0.1 eV, or by 0.3 for an early metal's d and 0.7 for a metal's p."}, "notes": ["Our DFT code projects the states on free atoms' orbitals, made orthogonal by Löwdin's method, and our own script averages over energy, so counts and shares are approximate.", "A shell's centre is the mean energy of the middle 80% of its filled states, over all its element's atoms, and its marks are the means around their 10% and 90% points. Its count includes its share of the bonds, so a formally empty shell has one too.", "What a shell has below the lowest energy that is counted, as in the 2s bands of N, O and F, is left out, so its count can be short.", "Energies are from the valence-band top, and states are counted down to −12 eV. A shell may have gaps between its marks, so its centre is a mean and needn't be a level. Weight in a distant band can pull a mark far out, and the centre too.", "The shares of the highest filled and the lowest empty state are means over any states that are degenerate with them. Those within 0.3 eV can differ, since a flatter band nearby can outweigh that state.", "The remaining notes are on the crystal's structure and ground state.", "The gap in r²SCAN is typically 20 to 30% too narrow, by our tests."], "caution": "Some of these results are doubtful; see the notes after them.", "values": {"filled_shells": {"P 3p": {"electrons_per_atom": 1.1, "centre_eV": -5.38, "lower_mark_eV": -9.8, "upper_mark_eV": -1.8}, "O 2p": {"electrons_per_atom": 5.1, "centre_eV": -2.6, "lower_mark_eV": -6.7, "upper_mark_eV": -0.5}}, "shares_within_0.3_eV_of_the_valence_band_top_percent": {"O 2p": 98, "P 3p": 1, "the rest": 2}, "shares_within_0.3_eV_of_the_conduction_band_bottom_percent": {"O 2p": 4, "P 3p": 1, "the rest": 95}, "shares_of_the_highest_filled_state_percent": {"O 2p": 98, "the rest": 1}, "shares_of_the_lowest_empty_state_percent": {"O 2p": 2, "P 3p": 1, "the rest": 97}}, "structure": {"cell": {"a": 5.345, "b": 16.985, "c": 8.808, "beta": 117.03}, "sites": [["Li", "4e", 0.0967, 0.1904, 0.2804], ["Li", "4e", 0.0716, 0.5204, 0.3705], ["Li", "4e", 0.1844, 0.1569, 0.9435], ["P", "4e", 0.3823, 0.599, 0.1893], ["P", "4e", 0.3801, 0.6909, 0.9045], ["P", "4e", 0.4969, 0.5634, 0.7201], ["O", "4e", 0.1306, 0.7186, 0.7498], ["O", "4e", 0.1567, 0.6034, 0.2441], ["O", "4e", 0.1885, 0.5586, 0.6045], ["O", "4e", 0.26, 0.6328, 0.0001], ["O", "4e", 0.3078, 0.0669, 0.8577], ["O", "4e", 0.3335, 0.1323, 0.1986], ["O", "4e", 0.4165, 0.2466, 0.4705], ["O", "4e", 0.4168, 0.5087, 0.1478], ["O", "4e", 0.4324, 0.1341, 0.6487]], "relaxed_in": "r²SCAN", "starting_structure": "a measured one from the Crystallography Open Database"}, "ground_state": {"method": "r²SCAN", "program": "our DFT code", "energy_above_hull_meV_per_atom": 0, "magnetic_order": "none"}, "notes_on_the_results": {"notes": ["The rest of the states lies in shells that aren't named, such as most elements' outer s, or in no orbital, as between the atoms. At the conduction-band bottom it is so large that the named shells are a poor description. Most metals' empty p shells aren't projected on, so their neighbours' counts and shares take in part of that weight."]}, "run_times": {"this_property": ["Our DFT code, r²SCAN single point with density of states (60 atoms, 60 k-points, 308-point k-mesh for the density of states): 3.0 min on 16 vCPUs (AMD EPYC)."]}}